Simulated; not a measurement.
{"formula": "Pd7AuSb2", "space_group": "I4/mmm", "property": "relaxed structure and formation energy", "method": {"name": "r²SCAN", "program": "dft", "known_error": "On compounds other than oxides and halides in our tests, it missed measured formation enthalpies by 0.06 eV per atom and volumes by 1.6% on average. Its competing phases and elements may have used any of our builds. Put on one zero, their energies agreed within 0.13 meV per atom in nine of ten, but about one magnetic run in fifty ended in another state."}, "notes": ["A learned potential took the relaxation's first steps, and DFT finished it. No distortion of lower symmetry was looked for, except any that an order of spins or orbitals brings, so the crystal may be unstable against one.", "The values with spin–orbit coupling rest on a further run, with no atom moved. All the others leave it out.", "The hull is built from a list of measured and predicted phases of these elements, in the same method. Most of those were relaxed by a learned potential and then loosely by DFT, which in a few left the potential's cell as it was.", "In our tests the cohesive energies of 22 transition metals missed by 0.4 eV per atom on average, and a compound carries its elements' errors in proportion.", "The states at the Fermi level are averaged over about 0.1 eV.", "A label such as Pd1 counts that element's sites, in the structure's order.", "The formation energy is relative to fcc Pd (ferromagnetic in r²SCAN, unlike the real metal; the moments lower that metal by about 10 meV per Pd atom), fcc Au and rhombohedral Sb.", "Our list of phases has no other structure of this formula, so none was compared."], "values": {"formation_energy_eV_per_atom": -0.294, "energy_above_hull_meV_per_atom": 71, "cohesive_energy_eV_per_atom": 4.02, "band_gap_eV": 0.0, "states_at_fermi_level_per_eV_per_atom": 0.35, "unenhanced_sommerfeld_coefficient_mJ_per_K2_per_mol_of_atoms": 0.83, "density_g_per_cm3": 11.11, "volume_Å3_per_atom": 17.72, "magnetic_order": "none", "formation_energy_with_spin_orbit_eV_per_atom": -0.29, "band_gap_with_spin_orbit_eV": 0.0, "states_at_fermi_level_with_spin_orbit_per_eV_per_atom": 0.36, "dimensions_of_bonding": 3, "is_polar": false, "nearest_neighbours_Å": {"Pd–Sb": 2.63, "Pd–Au": 2.83, "Pd–Pd": 2.83}, "neighbours": {"Pd1": "8 Pd at 2.83 Å and 4 Au at 2.84 Å [cuboctahedron]", "Pd2": "4 Sb at 2.70 Å and 4 Pd at 2.84 Å", "Pd3": "2 Sb at 2.63 Å, 6 Pd (2 at 2.83 and 4 at 2.84 Å) and 2 Au at 2.83 Å", "Au": "12 Pd (8 at 2.83 and 4 at 2.84 Å) [cuboctahedron]", "Sb": "8 Pd (4 at 2.63 and 4 at 2.70 Å) [distorted cube]"}, "lowest_mixture_of_other_formulas": [{"formula": "Pd20Sb7", "space_group": "R-3", "share_of_atoms": 0.54, "formation_energy_eV_per_atom": -0.439, "structure_is_from": "the Materials Project"}, {"formula": "Pd5Au2Sb", "space_group": "I4/mmm", "share_of_atoms": 0.4, "formation_energy_eV_per_atom": -0.273, "structure_is_from": "Alexandria"}, {"formula": "Pd5Sb", "space_group": "C2/m", "share_of_atoms": 0.06, "formation_energy_eV_per_atom": -0.315, "structure_is_by_analogy": true}], "energy_above_that_mixture_meV_per_atom": 71}, "structure": {"cell": {"a": 4.016, "c": 21.978}, "sites": [["Pd", "2a", 0, 0, 0], ["Pd", "4d", 0, 0.5, 0.25], ["Pd", "8g", 0, 0.5, 0.091], ["Au", "2b", 0, 0, 0.5], ["Sb", "4e", 0, 0, 0.168]], "relaxed_in": "r²SCAN", "before_relaxation": {"source": "a calculated one from the Alexandria database", "space_group": "I4/mmm", "cell": {"a": 4.056, "c": 22.133}, "sites": [["Pd", "2a", 0, 0, 0], ["Pd", "4d", 0, 0.5, 0.25], ["Pd", "8g", 0, 0.5, 0.0912], ["Au", "2b", 0, 0, 0.5], ["Sb", "4e", 0, 0, 0.1681]]}}, "notes_on_the_results": {"notes": ["No lower state came from starting with parallel spins."]}, "run_times": {"relaxation_and_ground_state": ["The learned potential PET-MAD, first guess at the structure, which DFT may not use (10 atoms): 18 s on 4 vCPUs (AMD EPYC).", "r²SCAN single point, 5 runs (10 atoms): from 9 s (243 k-points, light settings) to 19 s (576 k-points) on 4 vCPUs (Intel Xeon), summing to 72 s.", "r²SCAN relaxation, 2 runs (10 atoms): 9 s (576 k-points, 4 steps) and 14 s (243 k-points, 5 steps) on 16 vCPUs.", "r²SCAN single point with band energies (10 atoms, 256 k-points, bands at 119 k-points): 15 s on 16 vCPUs (Intel Xeon).", "r²SCAN single point with density of states (10 atoms, 147 k-points, 1,176-point k-mesh for the density of states): 33 s on 4 vCPUs (Intel Xeon).", "r²SCAN+SOC single point with density of states (10 atoms, 147 k-points, 1,176-point k-mesh for the density of states): 24 s on 16 vCPUs (AMD EPYC).", "Together these used 25 vCPU-minutes."]}}